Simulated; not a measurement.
{"formula": "YF3", "space_group": "P6_3/m", "property": "relaxed structure and formation energy", "method": {"name": "r²SCAN", "program": "dft", "known_error": "On oxides and halides in our tests, it missed measured formation enthalpies by 0.07 eV per atom and volumes by 1% on average. Its competing phases and elements may have used one too. Put on one zero, their energies agreed within 0.13 meV per atom in nine of ten, but about one magnetic run in fifty ended in another state."}, "notes": ["A learned potential took the relaxation's first steps, and DFT finished it. No distortion of lower symmetry was looked for, except any that an order of spins or orbitals brings, so the crystal may be unstable against one.", "The hull is built from a list of measured and predicted phases of these elements, in the same method. Most of those were relaxed by a learned potential and then loosely by DFT, which in a few left the potential's cell as it was.", "In our tests the cohesive energies of 22 transition metals missed by 0.4 eV per atom on average, and a compound carries its elements' errors in proportion.", "The formation energy is relative to hcp Y (ferromagnetic in r²SCAN, unlike the real metal; the moments lower that metal by about 40 meV per Y atom) and F₂ molecules.", "The gap of a halide in r²SCAN is typically 25 to 35% too narrow, by our tests."], "values": {"formation_energy_eV_per_atom": -4.469, "energy_above_hull_meV_per_atom": 18, "cohesive_energy_eV_per_atom": 6.16, "band_gap_eV": 8.91, "gap_is_direct": false, "least_direct_gap_eV": 9.11, "density_g_per_cm3": 4.54, "volume_Å3_per_atom": 13.35, "magnetic_order": "none", "dimensions_of_bonding": 3, "is_polar": false, "nearest_neighbours_Å": {"Y–F": 2.28}, "neighbours": {"Y": "9 F (3 at 2.28 and 6 at 2.33 Å)", "F": "3 Y (1 at 2.28 and 2 at 2.33 Å)"}, "shortest_distances_of_other_pairs_Å": {"Y–Y": 3.58}, "lowest_mixture_of_other_formulas": [{"formula": "Y4F15", "space_group": "R-3c", "share_of_atoms": 0.95, "formation_energy_eV_per_atom": -3.616, "structure_is_by_analogy": true}, {"formula": "Y", "share_of_atoms": 0.05}], "energy_above_that_mixture_meV_per_atom": -1033}, "measured": ["Measured on YF3 (Pnma): cohesive energy 6.14 eV per atom (heats of formation).", "Measured on YF3 (Pnma): density 5.069 g/cm³.", "Measured on YF3 (orthorhombic YF3 type, Pnma): density 5.069 g/cm³ (X-ray density, X-ray diffraction).", "Measured on YF3 (Pnma): formation enthalpy -1718.8 kJ/mol (298 K).", "Measured on YF3 (Pnma): formation enthalpy -1718.4 kJ/mol (298 K).", "Measured on YF3 (orthorhombic, Pnma): formation enthalpy -410.7 kcal/mol (298 K).", "Measured on YF3 (Pnma): volume 11.96 Å³/atom (diffraction)."], "structure": {"cell": {"a": 5.872, "c": 3.576}, "sites": [["Y", "2c", "1/3", "2/3", 0.25], ["F", "6h", 0.4053, 0.0855, 0.25]], "relaxed_in": "r²SCAN", "before_relaxation": {"source": "a calculated one from the Open Quantum Materials Database", "space_group": "P6_3/m", "cell": {"a": 5.707, "c": 3.55}, "sites": [["Y", "2c", "1/3", "2/3", 0.25], ["F", "6h", 0.3922, 0.0867, 0.25]]}}, "notes_on_the_results": {"notes": ["Through its 9 F, Y shares faces with 2 Y, and edges with 6 Y.", "The crystal lies 18 meV per atom above another structure of this formula, a measured one (COD 4124705) in space group Pnma. That structure has a formation energy of −4.486 eV per atom and 12.0 Å³ per atom, and is listed with 16 atoms in its primitive cell. On its own mesh of k-points, that structure's gap is 8.7 eV in r²SCAN.", "No moments survive from a start with parallel spins.", "The band gap is indirect, from M to Γ. The least direct gap lies at Γ."]}, "run_times": {"relaxation_and_ground_state": ["The learned potential PET-MAD, first guess at the structure, which DFT may not use (8 atoms): 15 s on 4 vCPUs (Intel Xeon).", "r²SCAN single point, 2 runs (8 atoms): 6 s (112 k-points, spin-polarised) and 7 s (539 k-points) on 4 vCPUs (AMD EPYC).", "r²SCAN relaxation (8 atoms, 112 k-points, 7 steps): 7 s on 4 vCPUs (AMD EPYC).", "r²SCAN single point with band energies, 3 runs (8 atoms, 112 k-points): from 5 s (bands at 14 k-points) to 8 s (bands at 92 k-points) on 4 vCPUs (AMD EPYC), summing to 19 s.", "Together these used 3.6 vCPU-minutes."]}}